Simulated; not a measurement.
{"material": "amorphous Dy₀.₆Ga₀.₄O₁.₅ on Si", "family": "amorphous insulators on silicon, germanium and other cubic channels", "design": {"channel": "Si", "host": "Dy", "guest": "Ga", "share": 0.4, "nitrogen": 0}, "what": "one periodic stack of amorphous Dy₀.₆Ga₀.₄O₁.₅ and Si(001), with two interfaces", "formula": "Dy29Ga19O88Si88", "method": "A stack is periodic, with two abrupt interfaces on Si(001), and has no native oxide, interlayer, hydrogen or fixed charge. The insulator has just enough extra anions to take the electrons of the faces' cut bonds. The insulator was melted and quenched between the faces by the learned potential PET-MAD, with every mass set to 25 u, under restraints that keep the channel whole, its back bonds free of anions, the anions apart and the film unpolarised. Then r²SCAN relaxed it for up to about eight steps at one k-point, with the channel's inner planes held, and lined up the two sides by the potentials at their atoms. The insulator's edges are medians over 6 cells of the glass alone, which PET-MAD quenched and r²SCAN relaxed. They are from PBE0 with 1/ε∞ of exact exchange, in one snapshot of PET-MAD's zero-point and 300 K vibrations. The channel's edges are HSE06's at r²SCAN's lattice, with the valence edge raised as spin–orbit coupling raises r²SCAN's. The code is our DFT code, but for the channel's lattice and spin–orbit shift and the glass's ε∞, which are VASP's.", "check_against_measurements": {"summary": "This method failed its check, against internal photoemission from one group on 12 channels and photoemission from seven groups on silicon. Between channels, a change in the insulator's conduction edge over the channel's valence edge was 0.68 eV off (root mean square), where 0.5 was allowed and predicting no change gives 0.70. A change of insulator was 0.69 eV off for electrons, against 0.64, and 0.87 for holes, against 0.92. Without silica, both were about twice as far off as predicting no change. Against internal photoemission, the conduction edges of insulators other than silica lay 0.5 eV too low on silicon, on average, and 0.5 eV too high on germanium. Barriers for holes were 0.7 eV too high on average, and Al₂O₃'s and HfO₂'s on silicon 0.9 to 2.3 eV too high. Nine of the alloy channels weren't compared, SiGe among them. The channel's gap, which the barrier for electrons subtracts, is unchecked, as are the density, the permittivity and the bonds.", "properties": {}}, "known_limit": "Where our DFT code holds a lanthanide's 4f shell in the core, it uses pslibrary's PAW files with an added f projector. That projector was set by agreement with VASP, so a repeat in VASP isn't wholly independent.", "caveats": ["The potential feels no long-range field, and it sets where the ions near the interface end up, and so the interface's dipole. Melting eight pairs again in r²SCAN moved their mean barriers by up to 0.7 eV, and the standard errors leave that out.", "A stack has a gap if r²SCAN gives it over 0.3 eV at its one k-point. The others are averaged in, and the mean is unsound if they are the majority.", "The learned potential treated Dy as Y. DFT has Dy with its 4f shell in the core, so the edges leave out any 4f levels.", "By our own rule, a cell is partly crystallised if its cations' strongest Bragg peak is over half a perfect crystal's. Glassy ones have 0.15 to 0.4 of it, and some lie between.", "The hybrid's gaps of these glasses can miss those of real films by about 2 eV either way. Silica's is 9.9 eV against a measured 8.9 (Afanas'ev and Stesmans, 2000)."], "against_photoemission": "This very pair wasn't compared. This design may miss by another amount.", "this_stack": {"electron_barrier_ev": 0.692, "hole_barrier_ev": 3.528, "r2scan_gap_at_one_k_point_ev": 1.066}, "mean_of_all_stacks": {"electron_barrier_ev": 1.11, "hole_barrier_ev": 3.107, "percent_with_a_gap": 90.0}, "partly_crystallised": false, "strongest_bragg_peak_of_the_cations": 0.292, "mean_atom_of_the_channel_faces": {"bonds_to_insulator_anions": 2.0, "bonds_to_insulator_cations": 0.0, "bonds_along_the_face": 0.0, "share_with_under_four_bonds": 0.0}, "largest_force_left_ev_angstrom": 0.045, "quench_ps": 14.1, "structure_from_learned_potential": {"lattice_angstrom": [[10.88, 0.0, 0.0], [0.0, 10.88, 0.0], [0.0, 0.0, 32.473]], "sites_fractional": [["Si", 0.0217, 0.0164, 0.4217], ["Si", 0.2345, 0.2239, 0.4249], ["Si", 0.0189, 0.5162, 0.4202], ["Si", 0.2355, 0.7279, 0.4164], ["Si", 0.5176, 0.0248, 0.4184], ["Si", 0.7298, 0.2215, 0.4196], ["Si", 0.5115, 0.5166, 0.4171], ["Si", 0.7167, 0.7272, 0.4262], ["Si", 0.128, 0.37, 0.3806], ["Si", 0.3745, 0.1292, 0.3776], ["Si", 0.1266, 0.8765, 0.3783], ["Si", 0.3759, 0.6236, 0.3742], ["Si", 0.6258, 0.3715, 0.3787], ["Si", 0.8742, 0.1171, 0.3783], ["Si", 0.6249, 0.8743, 0.3798], ["Si", 0.8686, 0.6263, 0.3822], ["Si", 0.9987, 0.2492, 0.3369], ["Si", 0.2517, 0.0003, 0.3357], ["Si", 0.9964, 0.7497, 0.3375], ["Si", 0.2475, 0.4955, 0.3354], ["Si", 0.4989, 0.2526, 0.3354], ["Si", 0.75, 0.995, 0.3358], ["Si", 0.5012, 0.7537, 0.3352], ["Si", 0.751, 0.4992, 0.3369], ["Si", 0.125, 0.125, 0.2932], ["Si", 0.375, 0.375, 0.2932], ["Si", 0.125, 0.625, 0.2932], ["Si", 0.375, 0.875, 0.2932], ["Si", 0.625, 0.125, 0.2932], ["Si", 0.875, 0.375, 0.2932], ["Si", 0.625, 0.625, 0.2932], ["Si", 0.875, 0.875, 0.2932], ["Si", 0.0, 0.0, 0.2513], ["Si", 0.25, 0.25, 0.2513], ["Si", 0.0, 0.5, 0.2513], ["Si", 0.25, 0.75, 0.2513], ["Si", 0.5, 0.0, 0.2513], ["Si", 0.75, 0.25, 0.2513], ["Si", 0.5, 0.5, 0.2513], ["Si", 0.75, 0.75, 0.2513], ["Si", 0.125, 0.375, 0.2094], ["Si", 0.375, 0.125, 0.2094], ["Si", 0.125, 0.875, 0.2094], ["Si", 0.375, 0.625, 0.2094], ["Si", 0.625, 0.375, 0.2094], ["Si", 0.875, 0.125, 0.2094], ["Si", 0.625, 0.875, 0.2094], ["Si", 0.875, 0.625, 0.2094], ["Si", 0.0, 0.25, 0.1675], ["Si", 0.25, 0.0, 0.1675], ["Si", 0.0, 0.75, 0.1675], ["Si", 0.25, 0.5, 0.1675], ["Si", 0.5, 0.25, 0.1675], ["Si", 0.75, 0.0, 0.1675], ["Si", 0.5, 0.75, 0.1675], ["Si", 0.75, 0.5, 0.1675], ["Si", 0.125, 0.125, 0.1256], ["Si", 0.375, 0.375, 0.1256], ["Si", 0.125, 0.625, 0.1256], ["Si", 0.375, 0.875, 0.1256], ["Si", 0.625, 0.125, 0.1256], ["Si", 0.875, 0.375, 0.1256], ["Si", 0.625, 0.625, 0.1256], ["Si", 0.875, 0.875, 0.1256], ["Si", 0.0056, 0.9974, 0.0837], ["Si", 0.2486, 0.2528, 0.0827], ["Si", 0.0047, 0.4972, 0.0825], ["Si", 0.2514, 0.7496, 0.0824], ["Si", 0.4984, 0.0037, 0.0832], ["Si", 0.7506, 0.249, 0.0825], ["Si", 0.5009, 0.4981, 0.0834], ["Si", 0.753, 0.7484, 0.086], ["Si", 0.1285, 0.378, 0.0374], ["Si", 0.3769, 0.1321, 0.0402], ["Si", 0.1349, 0.8791, 0.0391], ["Si", 0.3771, 0.6239, 0.041], ["Si", 0.6231, 0.3715, 0.0399], ["Si", 0.8826, 0.1249, 0.0426], ["Si", 0.6299, 0.875, 0.0458], ["Si", 0.8831, 0.6309, 0.0437], ["Si", 0.0253, 0.223, 0.9984], ["Si", 0.2443, 0.023, 0.9961], ["Si", 0.9831, 0.7777, 0.0005], ["Si", 0.2695, 0.4929, 0.9951], ["Si", 0.473, 0.2769, 0.9951], ["Si", 0.7711, 0.9804, 0.005], ["Si", 0.5286, 0.7329, 0.0041], ["Si", 0.7382, 0.5216, 0.0059], ["Dy", 0.4027, 0.642, 0.8337], ["Ga", 0.7533, 0.2423, 0.5917], ["O", 0.9613, 0.2488, 0.8653], ["O", 0.9792, 0.4498, 0.803], ["O", 0.9582, 0.9606, 0.562], ["O", 0.0315, 0.7543, 0.8768], ["Dy", 0.1879, 0.6416, 0.7615], ["Dy", 0.4137, 0.4962, 0.711], ["O", 0.0827, 0.7642, 0.7128], ["Dy", 0.8738, 0.3957, 0.91], ["Dy", 0.4109, 0.8701, 0.9094], ["O", 0.1551, 0.2682, 0.6065], ["Dy", 0.3741, 0.8779, 0.507], ["Dy", 0.9355, 0.3142, 0.5017], ["O", 0.7535, 0.4382, 0.748], ["O", 0.4124, 0.0915, 0.5593], ["O", 0.5376, 0.0273, 0.8899], ["O", 0.9849, 0.9626, 0.4669], ["O", 0.9853, 0.0349, 0.6671], ["Ga", 0.1364, 0.6459, 0.9127], ["O", 0.8387, 0.6858, 0.718], ["O", 0.419, 0.371, 0.567], ["Ga", 0.9454, 0.8558, 0.9132], ["Dy", 0.432, 0.5181, 0.5194], ["Dy", 0.9976, 0.6218, 0.6668], ["O", 0.7777, 0.5442, 0.8782], ["O", 0.7857, 0.8242, 0.8985], ["O", 0.6118, 0.6204, 0.4329], ["Dy", 0.1528, 0.3809, 0.8456], ["O", 0.623, 0.1234, 0.4342], ["Ga", 0.0481, 0.1607, 0.9071], ["Ga", 0.263, 0.1112, 0.7987], ["O", 0.7827, 0.7245, 0.8069], ["Ga", 0.7245, 0.6883, 0.6741], ["Ga", 0.0268, 0.3556, 0.6328], ["O", 0.4453, 0.9698, 0.4569], ["O", 0.6751, 0.1433, 0.6978], ["O", 0.3727, 0.3856, 0.9837], ["O", 0.6696, 0.8419, 0.6644], ["Dy", 0.3706, 0.1769, 0.8919], ["O", 0.8939, 0.2427, 0.6239], ["Dy", 0.1948, 0.8067, 0.5889], ["O", 0.4069, 0.3206, 0.8507], ["O", 0.3979, 0.4501, 0.6465], ["O", 0.0446, 0.5106, 0.8911], ["O", 0.3161, 0.6778, 0.5439], ["Dy", 0.6679, 0.6249, 0.7631], ["Dy", 0.4454, 0.138, 0.7116], ["O", 0.7281, 0.2836, 0.8151], ["O", 0.8743, 0.8797, 0.9872], ["Ga", 0.6758, 0.7515, 0.5227], ["O", 0.2314, 0.1477, 0.7116], ["Dy", 0.6801, 0.6665, 0.9182], ["O", 0.0336, 0.7448, 0.7939], ["Ga", 0.9337, 0.7954, 0.5734], ["O", 0.506, 0.7765, 0.9573], ["Dy", 0.4525, 0.7831, 0.6652], ["O", 0.5218, 0.3288, 0.7239], ["O", 0.7879, 0.723, 0.565], ["Ga", 0.9431, 0.0588, 0.7799], ["O", 0.2188, 0.4501, 0.5319], ["O", 0.7413, 0.219, 0.9007], ["O", 0.6486, 0.355, 0.6216], ["O", 0.8094, 0.3565, 0.5526], ["O", 0.0128, 0.7779, 0.6237], ["Ga", 0.4769, 0.327, 0.6185], ["O", 0.2789, 0.7508, 0.4641], ["O", 0.637, 0.6295, 0.992], ["O", 0.8814, 0.9444, 0.7419], ["O", 0.4228, 0.1376, 0.7791], ["Dy", 0.929, 0.6193, 0.8388], ["O", 0.7878, 0.4884, 0.9608], ["O", 0.1117, 0.0087, 0.7829], ["O", 0.297, 0.6943, 0.6322], ["Dy", 0.7143, 0.3341, 0.6928], ["O", 0.1893, 0.2453, 0.8993], ["Ga", 0.5621, 0.0001, 0.5741], ["O", 0.6042, 0.599, 0.5373], ["O", 0.21, 0.9887, 0.6285], ["O", 0.0591, 0.1728, 0.5294], ["Dy", 0.0378, 0.0976, 0.606], ["O", 0.557, 0.8028, 0.7834], ["Dy", 0.2635, 0.5116, 0.6002], ["Dy", 0.7915, 0.9981, 0.6807], ["Dy", 0.2616, 0.2474, 0.5361], ["Dy", 0.1157, 0.3011, 0.7327], ["O", 0.0306, 0.9956, 0.9007], ["Dy", 0.1492, 0.9697, 0.6975], ["Ga", 0.3569, 0.0603, 0.6134], ["O", 0.2798, 0.2543, 0.4708], ["O", 0.2214, 0.4713, 0.7279], ["Ga", 0.8094, 0.1784, 0.8507], ["O", 0.8316, 0.03, 0.8242], ["O", 0.5842, 0.6191, 0.6964], ["O", 0.6938, 0.0871, 0.5928], ["O", 0.8019, 0.2697, 0.4597], ["O", 0.749, 0.7698, 0.4728], ["O", 0.0229, 0.7424, 0.953], ["O", 0.2184, 0.566, 0.9562], ["Dy", 0.1518, 0.8738, 0.8386], ["O", 0.2329, 0.551, 0.8212], ["O", 0.3008, 0.7921, 0.7984], ["Ga", 0.0539, 0.003, 0.5157], ["O", 0.4397, 0.4702, 0.4574], ["O", 0.6982, 0.0349, 0.967], ["O", 0.0692, 0.5119, 0.6154], ["O", 0.1249, 0.6253, 0.429], ["O", 0.3097, 0.9891, 0.953], ["O", 0.5076, 0.5236, 0.7886], ["Ga", 0.4125, 0.829, 0.7567], ["Dy", 0.6818, 0.8685, 0.836], ["O", 0.3632, 0.6918, 0.7253], ["O", 0.5068, 0.218, 0.95], ["Ga", 0.9427, 0.7876, 0.7484], ["O", 0.1187, 0.1278, 0.4326], ["O", 0.9309, 0.2159, 0.7584], ["O", 0.2709, 0.7375, 0.887], ["O", 0.973, 0.2529, 0.9523], ["O", 0.5666, 0.8751, 0.5359], ["O", 0.3907, 0.9312, 0.7109], ["O", 0.2851, 0.0295, 0.8502], ["O", 0.5473, 0.7423, 0.8727], ["O", 0.9883, 0.3975, 0.6862], ["O", 0.8056, 0.5784, 0.6418], ["Ga", 0.6314, 0.1192, 0.9258], ["Dy", 0.5256, 0.3187, 0.798], ["O", 0.4296, 0.183, 0.6432], ["Ga", 0.8547, 0.3528, 0.7832], ["O", 0.9987, 0.4795, 0.4695], ["Dy", 0.7387, 0.5268, 0.581], ["O", 0.0566, 0.7235, 0.543], ["O", 0.1839, 0.2577, 0.795], ["Dy", 0.149, 0.6149, 0.5008], ["O", 0.4643, 0.9262, 0.6163], ["O", 0.1304, 0.1194, 0.9869], ["O", 0.2064, 0.9508, 0.5344]]}, "structure_after_r2scan": {"lattice_angstrom": [[10.88, 0.0, 0.0], [0.0, 10.88, 0.0], [0.0, 0.0, 32.473]], "sites_fractional": [["Si", 0.0213, 0.0141, 0.42], ["Si", 0.2304, 0.2253, 0.4242], ["Si", 0.0155, 0.5159, 0.4189], ["Si", 0.2358, 0.7225, 0.4153], ["Si", 0.514, 0.0232, 0.4173], ["Si", 0.7289, 0.2176, 0.4186], ["Si", 0.5112, 0.5136, 0.4155], ["Si", 0.712, 0.7278, 0.425], ["Si", 0.125, 0.3694, 0.3802], ["Si", 0.3724, 0.1309, 0.3778], ["Si", 0.1286, 0.8744, 0.3781], ["Si", 0.3756, 0.6204, 0.3732], ["Si", 0.6269, 0.3695, 0.3784], ["Si", 0.8732, 0.1145, 0.3777], ["Si", 0.6219, 0.8737, 0.3793], ["Si", 0.8661, 0.6275, 0.3821], ["Si", 0.9975, 0.2473, 0.3365], ["Si", 0.2519, 0.0007, 0.3355], ["Si", 0.9966, 0.7489, 0.3372], ["Si", 0.2455, 0.494, 0.3348], ["Si", 0.4985, 0.2519, 0.3351], ["Si", 0.7483, 0.9937, 0.3353], ["Si", 0.5001, 0.7523, 0.3346], ["Si", 0.7502, 0.499, 0.3366], ["Si", 0.125, 0.125, 0.2932], ["Si", 0.375, 0.375, 0.2932], ["Si", 0.125, 0.625, 0.2932], ["Si", 0.375, 0.875, 0.2932], ["Si", 0.625, 0.125, 0.2932], ["Si", 0.875, 0.375, 0.2932], ["Si", 0.625, 0.625, 0.2932], ["Si", 0.875, 0.875, 0.2932], ["Si", 0.0, 0.0, 0.2513], ["Si", 0.25, 0.25, 0.2513], ["Si", 0.0, 0.5, 0.2513], ["Si", 0.25, 0.75, 0.2513], ["Si", 0.5, 0.0, 0.2513], ["Si", 0.75, 0.25, 0.2513], ["Si", 0.5, 0.5, 0.2513], ["Si", 0.75, 0.75, 0.2513], ["Si", 0.125, 0.375, 0.2094], ["Si", 0.375, 0.125, 0.2094], ["Si", 0.125, 0.875, 0.2094], ["Si", 0.375, 0.625, 0.2094], ["Si", 0.625, 0.375, 0.2094], ["Si", 0.875, 0.125, 0.2094], ["Si", 0.625, 0.875, 0.2094], ["Si", 0.875, 0.625, 0.2094], ["Si", 0.0, 0.25, 0.1675], ["Si", 0.25, 0.0, 0.1675], ["Si", 0.0, 0.75, 0.1675], ["Si", 0.25, 0.5, 0.1675], ["Si", 0.5, 0.25, 0.1675], ["Si", 0.75, 0.0, 0.1675], ["Si", 0.5, 0.75, 0.1675], ["Si", 0.75, 0.5, 0.1675], ["Si", 0.125, 0.125, 0.1256], ["Si", 0.375, 0.375, 0.1256], ["Si", 0.125, 0.625, 0.1256], ["Si", 0.375, 0.875, 0.1256], ["Si", 0.625, 0.125, 0.1256], ["Si", 0.875, 0.375, 0.1256], ["Si", 0.625, 0.625, 0.1256], ["Si", 0.875, 0.875, 0.1256], ["Si", 0.0041, 0.9986, 0.0834], ["Si", 0.2472, 0.2533, 0.0825], ["Si", 0.0032, 0.4981, 0.0825], ["Si", 0.2505, 0.7502, 0.0823], ["Si", 0.4982, 0.0042, 0.0829], ["Si", 0.7495, 0.2494, 0.0822], ["Si", 0.4995, 0.4992, 0.0829], ["Si", 0.7507, 0.7503, 0.0855], ["Si", 0.1256, 0.3779, 0.0369], ["Si", 0.3743, 0.1314, 0.0399], ["Si", 0.1337, 0.8806, 0.0388], ["Si", 0.3742, 0.6244, 0.0401], ["Si", 0.622, 0.3722, 0.039], ["Si", 0.8799, 0.1245, 0.0416], ["Si", 0.6277, 0.8766, 0.044], ["Si", 0.8797, 0.6304, 0.0433], ["Si", 0.0224, 0.2233, 0.9977], ["Si", 0.2409, 0.0256, 0.995], ["Si", 0.982, 0.7768, 0.0013], ["Si", 0.2675, 0.4906, 0.9948], ["Si", 0.4693, 0.277, 0.9957], ["Si", 0.7713, 0.9794, 0.0029], ["Si", 0.5242, 0.7344, 0.003], ["Si", 0.7341, 0.5248, 0.0049], ["Dy", 0.3878, 0.6279, 0.8379], ["Ga", 0.7416, 0.2525, 0.5903], ["O", 0.9514, 0.2473, 0.8645], ["O", 0.9649, 0.4524, 0.804], ["O", 0.9554, 0.956, 0.5611], ["O", 0.0285, 0.7549, 0.8784], ["Dy", 0.1813, 0.6454, 0.7619], ["Dy", 0.402, 0.5006, 0.7109], ["O", 0.0661, 0.7609, 0.7151], ["Dy", 0.8624, 0.3961, 0.9093], ["Dy", 0.4069, 0.8731, 0.9082], ["O", 0.1459, 0.2641, 0.6046], ["Dy", 0.3667, 0.8747, 0.5057], ["Dy", 0.9252, 0.3193, 0.5023], ["O", 0.7411, 0.4391, 0.7478], ["O", 0.3949, 0.102, 0.5608], ["O", 0.5339, 0.0292, 0.8885], ["O", 0.9835, 0.959, 0.4651], ["O", 0.963, 0.0353, 0.6652], ["Ga", 0.1291, 0.6447, 0.9143], ["O", 0.8267, 0.6889, 0.7175], ["O", 0.4112, 0.3781, 0.5665], ["Ga", 0.9393, 0.8549, 0.9153], ["Dy", 0.4204, 0.5188, 0.5168], ["Dy", 0.9872, 0.6214, 0.6678], ["O", 0.7654, 0.5436, 0.8751], ["O", 0.7845, 0.8144, 0.8955], ["O", 0.609, 0.6193, 0.4315], ["Dy", 0.1331, 0.3805, 0.8457], ["O", 0.6207, 0.121, 0.4328], ["Ga", 0.0394, 0.1599, 0.9074], ["Ga", 0.2515, 0.1153, 0.8015], ["O", 0.7894, 0.7338, 0.8009], ["Ga", 0.715, 0.6905, 0.6735], ["Ga", 0.0239, 0.3583, 0.6315], ["O", 0.4401, 0.9668, 0.4556], ["O", 0.6587, 0.141, 0.699], ["O", 0.3701, 0.384, 0.9817], ["O", 0.6598, 0.8443, 0.6637], ["Dy", 0.3652, 0.182, 0.8928], ["O", 0.888, 0.2514, 0.6191], ["Dy", 0.1835, 0.8125, 0.5878], ["O", 0.4035, 0.3301, 0.8521], ["O", 0.3899, 0.4592, 0.6458], ["O", 0.0314, 0.5114, 0.8917], ["O", 0.3042, 0.679, 0.5439], ["Dy", 0.6574, 0.6271, 0.7623], ["Dy", 0.4266, 0.1377, 0.7122], ["O", 0.716, 0.2829, 0.8142], ["O", 0.8758, 0.8788, 0.9841], ["Ga", 0.6651, 0.759, 0.5221], ["O", 0.212, 0.1417, 0.7106], ["Dy", 0.6718, 0.6648, 0.9175], ["O", 0.0328, 0.7481, 0.7962], ["Ga", 0.9243, 0.7926, 0.5745], ["O", 0.4998, 0.7771, 0.9557], ["Dy", 0.4446, 0.7913, 0.6658], ["O", 0.5077, 0.3307, 0.7233], ["O", 0.7778, 0.7246, 0.5637], ["Ga", 0.9385, 0.0617, 0.7828], ["O", 0.2105, 0.453, 0.5309], ["O", 0.7289, 0.2255, 0.9], ["O", 0.6364, 0.3588, 0.6223], ["O", 0.7917, 0.3687, 0.5507], ["O", 0.0047, 0.7794, 0.6248], ["Ga", 0.4638, 0.332, 0.6183], ["O", 0.2809, 0.7411, 0.4634], ["O", 0.6324, 0.6317, 0.9904], ["O", 0.8854, 0.9465, 0.7435], ["O", 0.4073, 0.1484, 0.7794], ["Dy", 0.9231, 0.6231, 0.8406], ["O", 0.7815, 0.4956, 0.9587], ["O", 0.1041, 0.0123, 0.7884], ["O", 0.2924, 0.7057, 0.6311], ["Dy", 0.6921, 0.3318, 0.6935], ["O", 0.1802, 0.2434, 0.8966], ["Ga", 0.5453, 0.01, 0.5738], ["O", 0.5872, 0.6088, 0.5364], ["O", 0.193, 0.9923, 0.6282], ["O", 0.0482, 0.1726, 0.5286], ["Dy", 0.0204, 0.0992, 0.6044], ["O", 0.5622, 0.812, 0.7797], ["Dy", 0.2604, 0.5253, 0.5985], ["Dy", 0.7785, 0.9933, 0.6867], ["Dy", 0.25, 0.2507, 0.5363], ["Dy", 0.1052, 0.3008, 0.732], ["O", 0.0204, 0.9952, 0.8994], ["Dy", 0.1227, 0.9652, 0.6953], ["Ga", 0.3397, 0.0685, 0.6146], ["O", 0.2721, 0.2553, 0.4708], ["O", 0.2109, 0.4727, 0.7281], ["Ga", 0.797, 0.1805, 0.8509], ["O", 0.8184, 0.0318, 0.8244], ["O", 0.5746, 0.6226, 0.6964], ["O", 0.68, 0.1002, 0.5862], ["O", 0.8002, 0.2654, 0.4592], ["O", 0.7386, 0.774, 0.472], ["O", 0.0237, 0.7393, 0.9539], ["O", 0.218, 0.5582, 0.9541], ["Dy", 0.1494, 0.8711, 0.8404], ["O", 0.215, 0.5505, 0.8219], ["O", 0.3023, 0.7848, 0.8007], ["Ga", 0.0469, 0.0033, 0.5143], ["O", 0.439, 0.466, 0.4556], ["O", 0.707, 0.0285, 0.962], ["O", 0.0699, 0.515, 0.6164], ["O", 0.1224, 0.6238, 0.4279], ["O", 0.3053, 0.9924, 0.9513], ["O", 0.4927, 0.5274, 0.7869], ["Ga", 0.4088, 0.827, 0.758], ["Dy", 0.6771, 0.868, 0.8354], ["O", 0.3524, 0.6963, 0.7248], ["O", 0.5021, 0.2158, 0.9503], ["Ga", 0.9231, 0.7825, 0.7543], ["O", 0.117, 0.1261, 0.4308], ["O", 0.9229, 0.2169, 0.7593], ["O", 0.2666, 0.7353, 0.8875], ["O", 0.9661, 0.2547, 0.9516], ["O", 0.5549, 0.8819, 0.5363], ["O", 0.3878, 0.9331, 0.7129], ["O", 0.2839, 0.0304, 0.8513], ["O", 0.542, 0.7425, 0.8704], ["O", 0.9822, 0.3976, 0.6849], ["O", 0.7972, 0.5853, 0.64], ["Ga", 0.6254, 0.1192, 0.9258], ["Dy", 0.5153, 0.3227, 0.7979], ["O", 0.4125, 0.1919, 0.6445], ["Ga", 0.8431, 0.3544, 0.7831], ["O", 0.9926, 0.4799, 0.4682], ["Dy", 0.7186, 0.5329, 0.5806], ["O", 0.047, 0.7175, 0.5448], ["O", 0.1745, 0.2617, 0.7946], ["Dy", 0.1397, 0.6167, 0.5003], ["O", 0.4522, 0.9381, 0.6175], ["O", 0.1277, 0.1217, 0.9837], ["O", 0.1992, 0.9477, 0.5322]]}, "definitions": "The barrier for holes is the channel's valence edge less the insulator's, and that for electrons is the insulator's conduction edge less the channel's. By our own rule, the glass's valence edge passes over one filled level for every 20 anions, which in oxides usually puts it 0.2 to 0.7 eV under the highest, and with nitrogen can put it further. Its conduction edge passes over up to as many empty levels that are spread over fewer than ten atoms.", "run_times": ["r²SCAN and HSE06 on the channel's crystal in our DFT code (8 atoms): 26 s on 16 vCPUs (Intel Xeon).", "melt, quench and vibrations of the glass with PET-MAD, 6 runs (105 atoms): 1,174 to 2,427 s each on 4 vCPUs (AMD EPYC, Intel Xeon).", "r²SCAN relaxation of the glass in our DFT code, 6 runs (105 atoms): 135 to 325 s each on 16 vCPUs (AMD EPYC, Intel Xeon).", "levels of the glass in our DFT code, once with HSE06 and twice with dielectric-dependent PBE0, 6 runs (105 atoms): 336 to 485 s each on 16 vCPUs (AMD EPYC, Intel Xeon).", "melt and quench of the insulator on the channel with PET-MAD, 10 runs (224 atoms): 1,111 to 2,996 s each on 16 vCPUs (AMD EPYC).", "r²SCAN relaxation of the stack in our DFT code, 10 runs (224 atoms): 106 to 343 s each on 16 vCPUs (AMD EPYC, Intel Xeon)."]}